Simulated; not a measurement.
{"formula": "Ag3Au2Ge", "space_group": "Imma", "property": "plasma frequency and Fermi velocity", "method": {"name": "r²SCAN", "program": "The DFT code and BoltzTraP2 26.3.1", "known_error": "In our tests on 28 metals, its plasma frequencies missed the measured ones by 13% in the median and were mostly too high, most of all in the magnets Fe and FeSn, at 1.7 and 2.6 times the measured."}, "notes": ["BoltzTraP2 interpolated the bands from 1178 irreducible k-points. The sums over the Fermi surface are at 300 K, without spin–orbit coupling. The plasma frequency is Drude's, unscreened. All electrons are taken to have one mean free path λ, which isn't calculated. Correlations that make electrons heavier are left out."], "structure": {"cell": {"a": 5.806, "b": 14.57, "c": 5.078}, "sites": [["Ag", "4e", 0, 0.25, 0.0772], ["Ag", "8h", 0, 0.0601, 0.2495], ["Au", "8g", 0.25, 0.6083, 0.25], ["Ge", "4e", 0, 0.25, 0.5672]], "relaxed_in": "r²SCAN", "starting_structure": "a calculated one from the Alexandria database"}, "values": {"plasma_frequency_eV": 5.33, "rms_fermi_velocity_1e5_m_per_s": 8.11, "resistivity_times_mean_free_path_1e-16_ohm_m2": 15.2, "lowest_plasma_frequency_eV": 4.46, "highest_plasma_frequency_eV": 5.75, "resistivity_times_mean_free_path_along_best_axis_1e-16_ohm_m2": 13.0, "resistivity_times_mean_free_path_along_worst_axis_1e-16_ohm_m2": 20.6}, "ground_state": {"method": "r²SCAN", "program": "dft", "energy_above_hull_meV_per_atom": 131, "magnetic_order": "none"}, "notes_on_the_results": {"notes": ["The plasma frequency is 5.75 eV along b, 5.67 along a and 4.46 along c, with a root mean square of 5.33. On their own k-mesh, these sums have 0.30 states per eV and atom at the Fermi level.", "The resistivity times λ is 13.0 × 10⁻¹⁶ Ω m² along a, 13.9 along b and 20.6 along c, with a harmonic mean of 15.2."]}, "run_times": {"this_property": ["r²SCAN single point with band energies, 8 runs (12 atoms, 200 k-points): from 10 s (bands at 65 k-points) to 57 s (bands at 320 k-points) on 16 vCPUs (Intel Xeon), summing to 4.2 min.", "BoltzTraP2, band interpolation and Boltzmann transport, 4 runs (12 atoms, 4 bands): from 6 s (65 irreducible k-points) to 11 s (192 irreducible k-points) on 4 vCPUs (AMD EPYC), summing to 34 s.", "Together these used 70 vCPU-minutes."]}}